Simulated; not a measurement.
{"formula": "Rb2LaNpO6", "space_group": "Fm-3m", "property": "orbital make-up of the electronic states", "method": {"name": "r²SCAN, with Löwdin's projections of the states", "program": "our DFT code", "known_error": "In our tests on 61 crystals, our DFT code and VASP agreed within 0.05 eV on a centre and 1 point on a share nine times in ten, but another choice of orbitals often changes a share by 10 to 60% of itself, and typically moves a centre by 0.1 eV, or by 0.3 for an early metal's d and 0.7 for a metal's p."}, "notes": ["Our DFT code projects the states on free atoms' orbitals, made orthogonal by Löwdin's method, and our own script averages over energy, so counts and shares are approximate.", "A shell's centre is the mean energy of the middle 80% of its filled states, over all its element's atoms, and its marks are the means around their 10% and 90% points. Its count includes its share of the bonds, so a formally empty shell has one too.", "What a shell has below the lowest energy that is counted, as in the 2s bands of N, O and F, is left out, so its count can be short.", "Energies are from the valence-band top, and states are counted down to −12 eV, or −17 for Rb 4p. A shell may have gaps between its marks, so its centre is a mean and needn't be a level. Weight in a distant band can pull a mark far out, and the centre too.", "In reality the 5f states of Np are much changed by spin–orbit coupling and by correlation, which are left out, so their figures are only a rough guide.", "The shares of the highest filled and the lowest empty state are means over any states that are degenerate with them. Those within 0.3 eV can differ, since a flatter band nearby can outweigh that state.", "The rest of the states lies in shells that aren't named, such as most elements' outer s, or in no orbital, as between the atoms. Most metals' empty p shells aren't projected on, so their neighbours' counts and shares take in part of that weight.", "The d shells of La and Np are wide enough to take in part of the neighbours' states, so their weight in the filled states can be too high.", "The f shell of La is empty in the free atom, so its count is mixed in from other states, and its weight in the filled states depends much on the projection.", "These states are calculated without spin–orbit coupling, which would split Rb 4p.", "The remaining notes are on the crystal's structure and ground state.", "Where empty 5f levels set the gap, that in r²SCAN can be far narrower than a hybrid functional's, and we haven't tested it against measurement.", "With spin–orbit coupling a gap in r²SCAN is usually too narrow, so it needn't be nearer the real one than the gap without."], "values": {"filled_shells": {"Rb 4p": {"electrons_per_atom": 5.9, "centre_eV": -9.07, "lower_mark_eV": -9.2, "upper_mark_eV": -9.0}, "La 5d": {"electrons_per_atom": 1.2, "centre_eV": -2.29, "lower_mark_eV": -4.7, "upper_mark_eV": -0.6}, "La 4f": {"electrons_per_atom": 0.2, "centre_eV": -1.32, "lower_mark_eV": -2.8, "upper_mark_eV": -0.2}, "Np 6d": {"electrons_per_atom": 1.8, "centre_eV": -2.87, "lower_mark_eV": -4.4, "upper_mark_eV": -2.5}, "Np 5f": {"electrons_per_atom": 3.5, "centre_eV": -1.9, "lower_mark_eV": -2.5, "upper_mark_eV": -0.6}, "O 2p": {"electrons_per_atom": 4.6, "centre_eV": -1.69, "lower_mark_eV": -3.1, "upper_mark_eV": -0.3}}, "shares_within_0.3_eV_of_the_valence_band_top_percent": {"O 2p": 81, "Np 5f": 8, "La 4f": 1, "La 5d": 1, "the rest": 8}, "shares_within_0.3_eV_of_the_conduction_band_bottom_percent": {"Np 5f": 100}, "shares_of_the_highest_filled_state_percent": {"O 2p": 79, "Np 5f": 10, "the rest": 11}, "shares_of_the_lowest_empty_state_percent": {"Np 5f": 100}}, "structure": {"cell": {"a": 8.846}, "sites": [["Rb", "8c", 0.25, 0.25, 0.25], ["La", "4a", 0, 0, 0], ["Np", "4b", 0.5, 0.5, 0.5], ["O", "24e", 0.2717, 0, 0]], "relaxed_in": "r²SCAN", "starting_structure": "a calculated one from the Alexandria database"}, "ground_state": {"method": "r²SCAN", "program": "our DFT code", "energy_above_hull_meV_per_atom": 14, "magnetic_order": "none"}, "notes_on_the_results": {"notes": ["The highest energy at which Rb 4p holds most of the states is −8.95 eV, and the next band begins 5.15 eV above that."]}, "run_times": {"this_property": ["Our DFT code, r²SCAN single point with density of states (10 atoms, 5×5×5 k-mesh, 11×11×11 k-mesh for the density of states): 5 s on 16 vCPUs (Intel Xeon)."]}}